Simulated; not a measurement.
{"formula": "SrCoNb2N4", "space_group": "Cmcm", "property": "Bader charges", "method": {"name": "r²SCAN, with Bader's analysis of the density", "program": "our DFT code", "known_error": "In our tests on over 100 crystals, our DFT code's and VASP's mean charges of an element differed by 0.01 e in the median, and by about 0.3 e at most, in perchlorates, where our DFT code's match a calculation with all the electrons."}, "notes": ["Sites are numbered by element in the order of the structure's list, and are given only where an element's atoms differ by 0.05 e or more.", "A Bader charge is not an oxidation state: in a salt it's usually smaller, and in an alloy it also counts how the atoms share the space.", "Our own script averages the atoms' charges, and gives any maximum of the density on a bond between two like atoms of a non-metal or metalloid to those atoms.", "Electrons between the atoms, as in an electride, count as an atom's unless the density has a maximum there.", "The remaining notes are on the crystal's structure and ground state.", "r²SCAN can give a metal moments that are too large, or that the real one lacks, and can choose the wrong order.", "r²SCAN puts the magnetic metals Cr, Fe and Co too low in energy beside many of their compounds, so this crystal's energy above the hull may be too high."], "caution": "The crystal's structure or ground state is in some doubt; see the notes after the results.", "structure": {"cell": {"a": 3.187, "b": 10.842, "c": 10.862}, "sites": [["Sr", "4c", 0, 0.1043, 0.25], ["Co", "4c", 0, 0.8359, 0.25], ["Nb", "8f", 0, 0.3684, 0.0516], ["N", "4a", 0, 0, 0], ["N", "4c", 0, 0.4299, 0.25], ["N", "8f", 0, 0.2679, 0.6059]], "relaxed_in": "r²SCAN", "starting_structure": "a calculated one from the Alexandria database"}, "values": {"mean_charges_e": {"Sr": 1.46, "Co": 0.75, "Nb": 2.15, "N": -1.63}, "charges_of_unlike_sites_e": {"N1": -1.71, "N2": -1.58, "N3": -1.62}, "mean_basin_volumes_Å3": {"Sr": 14.5, "Co": 9.1, "Nb": 10.8, "N": 12.2}}, "ground_state": {"method": "r²SCAN", "program": "our DFT code", "energy_above_hull_meV_per_atom": 47, "magnetic_order": "antiferromagnetic"}, "notes_on_the_results": {"notes": ["The remaining notes are on the crystal's structure and ground state.", "The ground state's bands, in r²SCAN, touch or overlap only slightly, and that functional can close a real gap."]}, "run_times": {"this_property": ["Our DFT code, r²SCAN single point with Bader charges (16 atoms, 576 k-points, spin-polarised): 78 s on 16 vCPUs (AMD EPYC)."]}}